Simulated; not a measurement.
{"formula": "Ag2ZnSnTe4", "space_group": "I-4", "property": "phonon spectrum", "method": {"name": "harmonic phonons by finite displacements in r²SCAN+rVV10", "program": "The DFT code for the forces and phonopy 4.13 for the interpolation, with our own scripts for the force constants and sums", "known_error": "In our tests of r²SCAN on insulators without moments, the highest optical frequency at Γ, without any longitudinal shift, was typically 1.3% from the measured one (91 crystals) and the entropy at 298 K 1.2% (62), with nine in ten within about 6 and 4%, but one soft polar mode was 30% too low."}, "notes": ["The force constants are from frozen waves at 4 distinct wavevectors, on a superlattice that is at least 12 Å across.", "The LO–TO splitting is from Born charges and ε∞ found by perturbation theory with r²SCAN.", "The optical frequencies at Γ are without the shift of the longitudinal modes.", "The sums over the modes are given whether or not the crystal survives to each temperature, and leave out anharmonicity and thermal expansion.", "An instability between the calculated wavevectors could be missed, as could a weak one to a uniform strain.", "The Debye temperature is that of a Debye spectrum with the same mean frequency, and can lie far from the usual one, which rests on the sound waves.", "The dispersion's lines are in the reciprocal axes of the conventional cell, and run from Γ up to the wave that doubles the primitive cell. A point with * is interpolated, which is least sure for the lowest branches, and can make a real mode imaginary. At ζ = 0 the longitudinal modes have their shift for that direction.", "Wavevectors q are in the reciprocal axes of the conventional cell.", "The values leave out spin–orbit coupling.", "The remaining notes are on the crystal's structure and ground state.", "The ground state's two gaps alone don't show whether spin–orbit coupling has inverted the bands.", "r²SCAN+rVV10 puts Cu's and Ag's filled d levels too high, so such a compound's gap is typically 0.6 to 1.1 eV too narrow, and can close.", "With spin–orbit coupling a gap in r²SCAN+rVV10 is usually too narrow, unless the bands are inverted, so it needn't be nearer the real one than the gap without."], "values": {"has_imaginary_modes": false, "highest_frequency_cm-1": 190, "optical_frequencies_at_gamma_cm-1": [26, 26, 45, 55, 57, 57, 110, 110, 122, 122, 125, 131, 136, 136, 137, 173, 176, 176, 180, 180, 183], "highest_longitudinal_frequency_at_gamma_cm-1": 190, "frequencies_at_zone_boundary_cm-1": {"q = (0, 0, 1)": [25, 25, 35, 35, 36, 42, 43, 43, 75, 85, 113, 113, 131, 132, 135, 135, 135, 136, 175, 175, 176, 187, 187, 190], "q = (1/2, 1/2, 0)": [26, 27, 30, 30, 34, 37, 51, 55, 88, 99, 105, 108, 126, 131, 132, 135, 140, 141, 172, 177, 179, 182, 184, 186], "q = (1/2, 0, 1/2)": [28, 31, 35, 39, 45, 49, 55, 57, 79, 85, 103, 108, 123, 128, 133, 135, 139, 141, 169, 178, 179, 182, 184, 189]}, "dispersion_cm-1": {"(ζ, 0, 0)": {"ζ = 0": [0, 0, 0, 26, 26, 45, 55, 57, 57, 110, 111, 122, 122, 125, 131, 136, 137, 138, 173, 177, 178, 180, 183, 188], "ζ = 1/4*": [19, 23, 30, 33, 39, 45, 53, 56, 57, 103, 106, 117, 122, 129, 132, 135, 138, 139, 171, 178, 180, 181, 183, 188], "ζ = 1/2*": [30, 31, 33, 38, 46, 51, 52, 56, 76, 92, 97, 111, 120, 130, 133, 135, 139, 141, 169, 178, 180, 182, 184, 189], "ζ = 3/4*": [29, 30, 34, 37, 42, 44, 46, 50, 79, 88, 103, 112, 125, 131, 132, 136, 138, 141, 172, 177, 179, 184, 187, 188], "ζ = 1": [25, 25, 35, 35, 36, 42, 43, 43, 75, 85, 113, 113, 131, 132, 135, 135, 135, 136, 175, 175, 176, 187, 187, 190]}, "(ζ, ζ, 0)": {"ζ = 0": [0, 0, 0, 26, 26, 45, 55, 57, 57, 110, 111, 122, 122, 125, 131, 136, 137, 138, 173, 177, 178, 180, 183, 188], "ζ = 1/8*": [14, 16, 27, 30, 31, 45, 54, 56, 57, 106, 108, 120, 123, 127, 131, 135, 138, 139, 172, 177, 179, 181, 182, 188], "ζ = 1/4*": [24, 28, 29, 33, 43, 50, 52, 55, 58, 100, 105, 116, 123, 130, 132, 136, 138, 140, 171, 178, 179, 182, 183, 187], "ζ = 3/8*": [28, 28, 31, 32, 39, 41, 49, 55, 77, 99, 106, 110, 124, 130, 133, 136, 138, 141, 172, 177, 178, 183, 183, 185], "ζ = 1/2": [26, 27, 30, 30, 34, 37, 51, 55, 88, 99, 105, 108, 126, 131, 132, 135, 140, 141, 172, 177, 179, 182, 184, 186]}, "(0, 0, ζ)": {"ζ = 0": [0, 0, 0, 26, 26, 45, 55, 57, 57, 110, 110, 122, 122, 125, 136, 136, 136, 137, 177, 177, 177, 180, 180, 190], "ζ = 1/4*": [9, 9, 21, 27, 27, 45, 53, 55, 55, 110, 110, 117, 123, 126, 136, 136, 136, 138, 176, 176, 177, 181, 181, 190], "ζ = 1/2*": [19, 19, 28, 28, 36, 46, 50, 51, 51, 107, 112, 112, 126, 128, 136, 136, 136, 139, 176, 176, 177, 184, 184, 189], "ζ = 3/4*": [25, 25, 31, 31, 36, 44, 46, 46, 63, 95, 113, 113, 129, 131, 135, 135, 135, 138, 175, 175, 176, 186, 186, 190], "ζ = 1": [25, 25, 35, 35, 36, 42, 43, 43, 75, 85, 113, 113, 131, 132, 135, 135, 135, 136, 175, 175, 176, 187, 187, 190]}}, "density_of_states": {"bin_width_cm-1": 10, "percent_of_modes": [0, 1, 7, 11, 8, 8, 1, 1, 2, 3, 7, 2, 7, 14, 3, 0, 1, 11, 13]}, "mean_frequency_cm-1": 107, "mean_frequency_by_element_cm-1": {"Ag": 80, "Zn": 136, "Sn": 129, "Te": 109}, "debye_temperature_of_the_mean_frequency_K": 206, "widest_gap_cm-1": 25, "branch_groups": [{"branches": 18, "range_cm-1": [0, 144], "kinetic_energy_percent": {"Te": 53, "Ag": 33}}, {"branches": 6, "range_cm-1": [169, 190], "kinetic_energy_percent": {"Te": 41, "Zn": 31, "Sn": 28}}], "zero_point_energy_meV_per_atom": 20.0, "vibrational_free_energy_meV_per_atom": {"50 K": 18, "100 K": 10, "200 K": -21, "298 K": -64, "600 K": -239, "1000 K": -531}, "vibrational_entropy_J_per_K_mol_atoms": {"50 K": 10.1, "100 K": 21.6, "200 K": 36.9, "298 K": 46.4, "600 K": 63.6, "1000 K": 76.3}, "isochoric_heat_capacity_J_per_K_mol_atoms": {"50 K": 12.8, "100 K": 19.9, "200 K": 23.5, "298 K": 24.3, "600 K": 24.8, "1000 K": 24.9}, "isochoric_specific_heat_at_298_K_J_per_g_K": 0.213, "mean_on_site_force_constant_N_per_m": {"Ag": 52, "Zn": 83, "Sn": 145, "Te": 111}, "rms_displacement_along_one_axis_at_298_K_Å": {"Ag": 0.178, "Zn": 0.146, "Sn": 0.121, "Te": 0.133}, "rms_displacement_along_one_axis_at_0_K_Å": {"Ag": 0.054, "Zn": 0.052, "Sn": 0.041, "Te": 0.043}, "rms_displacement_by_axis_at_298_K_Å": {"Ag": {"c": 0.178, "perpendicular to c": 0.179}, "Zn": {"c": 0.141, "perpendicular to c": 0.148}, "Sn": {"c": 0.116, "perpendicular to c": 0.123}, "Te": {"c": 0.136, "perpendicular to c": 0.131}}}, "structure": {"cell": {"a": 6.388, "c": 12.38}, "sites": [["Ag", "2a", 0, 0, 0], ["Ag", "2c", 0, 0.5, 0.25], ["Zn", "2b", 0, 0, 0.5], ["Sn", "2d", 0, 0.5, 0.75], ["Te", "8g", 0.241, 0.2419, 0.3806]], "relaxed_in": "r²SCAN+rVV10", "starting_structure": "a calculated one, made by putting other elements into a structure from the Materials Project or the Crystallography Open Database and relaxing it with the learned potential PET-OMat"}, "ground_state": {"method": "r²SCAN+rVV10", "program": "dft", "energy_above_hull_meV_per_atom": 18, "magnetic_order": "none"}, "notes_on_the_results": {"notes": ["The zone's boundary is listed only where a wave doubles the cell. The softest mode there has 57% of its kinetic energy on Ag and 42% on Te, and moves the atoms mostly perpendicular to c. Ag moves furthest."]}, "run_times": {"this_property": ["r²SCAN+rVV10 single point (8 atoms, 256 k-points): 36 s on 4 vCPUs (AMD EPYC).", "r²SCAN+rVV10 single point, 58 runs: from 17 s (8 atoms, 256 k-points) to 58 s (16 atoms, 128 k-points) on 16 vCPUs (AMD EPYC), summing to 40 min.", "r²SCAN DFPT permittivity and Born charges with their ground state (8 atoms, 144 k-points, further k-points of its own for the field's response): 7.0 min on 4 vCPUs (Intel Xeon 6975P-C).", "phonopy, phonon spectrum and thermal properties from given force constants (8 atoms): 2 s on 4 vCPUs (Intel Xeon).", "phonopy, phonon density of states from given force constants (8 atoms): 1 s on 4 vCPUs (Intel Xeon).", "phonopy, phonon dispersion from given force constants (8 atoms): 1 s on 4 vCPUs (Intel Xeon).", "Together these used 11 vCPU-hours."]}}